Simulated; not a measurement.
{"formula": "SrFeCoSi2", "space_group": "I-4m2", "property": "magnetic moments under pressure", "method": {"name": "r²SCAN, from cells of slightly less and more volume with the shape and atoms relaxed, at 0 K", "program": "dft", "known_error": "In our tests of r²SCAN on three strongly magnetic metals, the net moment's fall with pressure was within 12% of the measured one in two of them, but three times too small in YFe₂, and in 29 crystals whose d ln m/d ln V was 1 or more, another meta-GGA found no magnetic order in half, and typically differed by a factor of two in the rest."}, "notes": ["The remaining notes are on the crystal's structure and ground state.", "r²SCAN puts the magnetic metals Cr, Fe and Co too low in energy beside many of their compounds, so one that has been made can seem unstable, most of all where that element is among its competing phases.", "r²SCAN can give a metal moments that are too large, or that the real one lacks, and can choose the wrong order."], "caution": "The crystal's structure or ground state is in some doubt; see the notes after the results.", "structure": {"cell": {"a": 4.01, "c": 10.572}, "sites": [["Sr", "2a", 0, 0, 0], ["Fe", "2c", 0, 0.5, 0.25], ["Co", "2d", 0, 0.5, 0.75], ["Si", "4e", 0, 0, 0.3491]], "relaxed_in": "r²SCAN", "starting_structure": "a calculated one from the Alexandria database"}, "values": {"log_moment_slope_with_log_volume": 2.91, "hydrostatic_bulk_modulus_GPa": 60.7}, "ground_state": {"method": "r²SCAN", "program": "dft", "energy_above_hull_meV_per_atom": 108, "magnetic_order": "ferrimagnetic", "kind_of_order_is_decided_in_this_method": false}, "notes_on_the_results": {"notes": ["With 2% less and more volume (steps of 0.02 in ln V), and the shape and atoms relaxed, in the same magnetic order, the pressure changes by +1.27 and −1.16 GPa, which is a bulk modulus of 60.7 GPa. Each 1% of volume changes a by 0.19% and c by 0.63%.", "The integral of the spin density's size, which is 0.54 μB per atom, changes by −5.85% when squeezed and by +5.80% when stretched, so d ln m/d ln V is 2.91. The net moment changes by −0.009 and +0.012 μB per formula unit.", "The remaining notes are on the crystal's structure and ground state.", "The magnetic order is undecided, since the lowest states are too close to rank with confidence."]}, "run_times": {"this_property": ["r²SCAN relaxation in a fixed cell, 5 runs (5 atoms, 972 k-points, spin-polarised): from 10 s to 25 s (both of those: 3 steps) on 16 vCPUs, summing to 1.7 min."]}}